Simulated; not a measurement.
{"subject": "Diffusion of one Ag adatom on Ir(111)", "series": ["Adatoms on Ir(111), in which the adatom changes", "Ag adatoms on metals' close-packed faces, in which the substrate's metal changes"], "substrate": "The cell has Ir₆₄ and one adatom, in 10.84 × 10.84 Å at 60°, and is 22.1 Å high. It was cut from the fcc crystal (a = 3.834 Å in r²SCAN+rVV10), with close-packed rows along x, and its lowest 32 atoms are held. The clean slab was relaxed in each semilocal method, also from one random shake, which found nothing lower by over 0.02 eV. No other reconstruction was tried, whatever the real face does.", "method": {"r²SCAN+rVV10": "Plane-wave PAW in the DFT code, with a cutoff of 570 eV (the middle of a smooth one), 3 × 3 k-points centred on Γ, Gaussian smearing of 0.15 eV extrapolated to zero, and a dipole correction. Sites and saddles were run without spin, unless a test of each found a lower magnetic state. Each site and saddle is converged to 0.03 eV/Å on DFT's own forces, and each saddle's DFT curvature along its path is negative or nearly zero, unless a doubt says otherwise. Forces had an SCF tolerance of 1e-6 eV an atom, which is looser than the default. Each energy had the default, and the program's search for lower electronic states.", "PBEsol": "Converged in the same way at its own lattice constant (-0.1%), with a cutoff of 420 eV. Its points began at r²SCAN+rVV10's, and it had no search of its own for other sites or paths.", "RPBE": "Converged in the same way at its own lattice constant (+1.4%), with a cutoff of 420 eV. Its points began at r²SCAN+rVV10's, and it had no search of its own for other sites or paths.", "search": "The learned potential PET-MAD-S v1.6.0, corrected to this case's 10 r²SCAN+rVV10 points, proposed the structures. From 6 unlike places it found 2 sites and traced 2 paths between sites, and 4 exchanges with one surface atom, of which DFT followed the lowest if it came within about 0.6 eV of the hops. Every energy here is DFT's, but which sites a saddle joins, and the stability of each point in other directions, rest on that corrected potential. An exchange that DFT didn't follow can still end far below the adatom's lowest site.", "left_out": "The energies have no zero-point or thermal part, and no spin–orbit coupling. The cell is neutral, and the surface has no defects but those named."}, "known_errors": ["Against 87 measured barriers on flat faces, mostly of metals, r²SCAN+rVV10's median error is 26% (0.08 eV), more often too high than too low, which misses our mark of 20%. Between cases that share an adatom or a substrate and differ by over 0.1 eV, it has the right order in 169 of 186 pairs, with a mean error of 47% of the mean difference. The measurements have errors too, and those of different laboratories sometimes differ severalfold. On the 67 that all three have, the median errors are 25% in r²SCAN+rVV10, 26% in PBEsol and 19% in RPBE.", "Against 26 measured adsorption energies of metal atoms, nearly all on metals, r²SCAN+rVV10's median error is 26% (0.53 eV; always guessing the measured median gives 15%), and it binds too strongly in 21. That misses our mark of 10%.", "A harder search from other starts, begun on another potential, was made for 24 random cases of this sort. It changed none of 31 barriers by over 0.03 eV, and 2 more had a value in only one of the searches. Rearranged structures are only met by chance, and it met one over 0.1 eV below the usual search's lowest in 1 of those cases. In one its lowest site was 1.6 eV (20%) higher.", "In 15 random cases on flat metals, two more layers with a finer k-mesh and more vacuum changed barriers by a mean of 0.01 eV (2% of their mean size) and at most 0.03 eV, and adsorption energies by a mean of 0.04 eV (1% or less of their mean size) and at most 0.14 eV. In 1 case the larger cell gave no barrier. In one more the two cells' lowest sites were unlike structures, 2.8 eV apart.", "In 11 random cases on flat metals, a wider cell changed barriers by a mean of 0.01 eV (3% of their mean size) and at most 0.07 eV, and adsorption energies by a mean of 0.04 eV (1% of their mean size) and at most 0.11 eV. In one more the two cells' lowest sites were unlike structures, 1.1 eV apart."], "meanings": "An adsorption energy is from the clean slab and the free atom, and is negative where the atom binds. A barrier for hopping is the highest saddle on the lowest route that was found from the adatom's lowest site to a copy of it, less that site's energy. A structure counts as rearranged, and not as a site, if an atom of the slab has left its place, or if the adatom lies over 2 Å below where it would touch the slab from above (by covalent radii).", "energies_eV": {"barrier for hopping, in the easiest direction": {"r²SCAN+rVV10": 0.112, "PBEsol": 0.117, "RPBE": 0.087}, "adsorption energy": {"r²SCAN+rVV10": -2.961, "PBEsol": -2.863, "RPBE": -2.042}}, "agreement_between_methods": ["The barrier for hopping spans 0.030 eV among these 3 methods, or 28% of their mean size.", "The adsorption energy spans 0.919 eV among these 3 methods, or 35% of their mean size.", "They agree on the sign of each energy that more than one of them gives."], "rates_per_second": {"about": "At 25, 100, 250 and 400 °C, for crossing one copy of that saddle from the site that its barrier counts from, by transition-state theory with no tunnelling or recrossing. Every method takes r²SCAN+rVV10's prefactors, which treat the adatom alone, on a held slab, as a quantum harmonic oscillator. The prefactors haven't been checked against measurements, and an error of 0.1 eV in a barrier changes a rate 49-fold at 25 °C and 5.6-fold at 400 °C.", "hopping, in the easiest direction": {"prefactor": "1.4e12, 1.4e12, 1.4e12, 1.4e12 (from vibrations of 1.8, 1.8 and 4.4 THz at the site, and 2.3 and 4.4 THz across the saddle)", "note": "The barrier is under 3 kT from 100 °C in RPBE, and from 250 °C in r²SCAN+rVV10 and PBEsol. The motion is then no longer by separate hops, and the rate is only a scale.", "r²SCAN+rVV10": "1.8e10, 4.2e10, 1.1e11, 2.0e11", "PBEsol": "1.4e10, 3.6e10, 1.0e11, 1.8e11", "RPBE": "4.7e10, 9.2e10, 2.0e11, 3.1e11", "fastest_over_slowest": "3.2, 2.5, 1.9, 1.7"}}, "routes_in_r²SCAN+rVV10": {"barrier for hopping, in the easiest direction": "Routes of this height span the whole plane. On the corrected potential one of them has 2 moves, of 1.6 and 1.6 Å, and advances by (-1.4, -2.4) Å."}, "sites_and_saddles_in_r²SCAN+rVV10": {"lowest site": {"place": "an fcc hollow (above no atom of the second layer)", "nearest_neighbours_A": "3 Ir at 2.72", "height_over_the_clean_slab's_outermost_atom_A": 2.21, "most_displaced_atom_of_the_slab": "Ir, by 0.04 Å", "adatom's_Bader_charge_e": 0.25, "adatom's_Hirshfeld_moment_muB": 0.0, "change_in_the_work_function_eV": -0.72, "atoms_around_the_adatom_A": "Ag 0.00 0.00 0.00; Ir -1.38 -0.80 -2.20; Ir 1.39 -0.80 -2.20; Ir 0.00 1.60 -2.20; Ir 0.00 -3.14 -2.20; Ir -2.72 1.57 -2.20; Ir 2.72 1.57 -2.20"}, "saddle of the hop": {"energy_over_the_lowest_site_eV": 0.112, "place": "a bridge", "nearest_neighbours_A": "2 Ir at 2.66", "height_over_the_clean_slab's_outermost_atom_A": 2.26, "most_displaced_atom_of_the_slab": "Ir, by 0.04 Å", "adatom's_Bader_charge_e": 0.26, "adatom's_Hirshfeld_moment_muB": 0.0, "change_in_the_work_function_eV": -0.74, "adatom's_rough_share_of_the_motion_along_the_path": 1.0, "atoms_around_the_adatom_A": "Ag 0.00 0.00 0.00; Ir -1.40 0.06 -2.26; Ir 1.40 0.06 -2.26; Ir 0.00 -2.29 -2.23; Ir 0.00 2.41 -2.24; Ir -2.72 -2.30 -2.25; Ir 2.72 -2.30 -2.25"}, "other site 1": {"energy_over_the_lowest_site_eV": 0.039, "place": "an hcp hollow (above an atom of the second layer)", "nearest_neighbours_A": "3 Ir at 2.73", "height_over_the_clean_slab's_outermost_atom_A": 2.23, "most_displaced_atom_of_the_slab": "Ir, by 0.03 Å", "adatom's_Bader_charge_e": 0.25, "adatom's_Hirshfeld_moment_muB": 0.0, "change_in_the_work_function_eV": -0.72, "atoms_around_the_adatom_A": "Ag 0.00 0.00 0.00; Ir -1.38 0.80 -2.22; Ir 1.38 0.80 -2.22; Ir 0.00 -1.60 -2.22; Ir 0.00 3.14 -2.22; Ir -2.72 -1.57 -2.22; Ir 2.72 -1.57 -2.22"}}, "clean_surface": {"work_function_eV": {"r²SCAN+rVV10": 5.57, "PBEsol": 5.57, "RPBE": 5.31}, "top_layer's_d_band_centre_from_the_Fermi_level_eV": {"r²SCAN+rVV10": {"Ir": -2.32}}}, "free_atom": {"moment_muB": {"r²SCAN+rVV10": 1.0, "PBEsol": 1.0, "RPBE": 1.0}}, "run_times": ["r²SCAN+rVV10 relaxation of a bulk metal in the DFT code (1 atoms): 12 s on 8 vCPUs (AMD EPYC).", "r²SCAN+rVV10 relaxation of a clean slab (64 atoms): 551 s on 16 vCPUs (AMD EPYC).", "search for sites and paths on the learned potential PET-MAD-S v1.6.0 (65 atoms): 165 s on 8 vCPUs (Intel Xeon).", "r²SCAN+rVV10 single points that steer the search in the DFT code, 2 runs (65 atoms): 105 to 603 s each on 16 vCPUs (AMD EPYC 9755, Intel Xeon 6975P-C).", "search for sites and paths on the learned potential PET-MAD-S v1.6.0, corrected to the DFT points so far, 2 runs (65 atoms): 151 to 390 s each on 8 vCPUs (AMD EPYC, Intel Xeon).", "r²SCAN+rVV10 points that settle a minimum, and its search for lower states, in the DFT code, 2 runs (65 atoms): 1,003 to 1,311 s each on 16 vCPUs (Intel Xeon, Intel Xeon 6975P-C).", "r²SCAN+rVV10 points that settle a saddle, and its search for lower states, in the DFT code (65 atoms): 1,331 s on 16 vCPUs (Intel Xeon 6975P-C).", "r²SCAN+rVV10 single point of a clean slab, with the search for lower states, in the DFT code (64 atoms): 474 s on 16 vCPUs (AMD EPYC).", "r²SCAN+rVV10 states of a free atom in the DFT code (1 atoms): 38 s on 8 vCPUs (AMD EPYC).", "r²SCAN+rVV10 single points for the adatom's vibrations in the DFT code, 2 runs (65 atoms): 392 to 424 s each on 16 vCPUs (AMD EPYC).", "PBEsol relaxation of a bulk metal in the DFT code (1 atoms): 8 s on 8 vCPUs (AMD EPYC).", "PBEsol relaxation of a clean slab, 2 runs (64 atoms): 17 to 185 s each on 16 vCPUs (AMD EPYC).", "PBEsol single point of a clean slab, with the search for lower states, in the DFT code (64 atoms): 175 s on 16 vCPUs (AMD EPYC).", "PBEsol states of a free atom in the DFT code (1 atoms): 9 s on 8 vCPUs (AMD EPYC).", "PBEsol points that settle a minimum, and its search for lower states, in the DFT code, 2 runs (65 atoms): 357 to 627 s each on 16 vCPUs (Intel Xeon 6975P-C, Intel Xeon Platinum 8488C).", "PBEsol points that settle a saddle, and its search for lower states, in the DFT code (65 atoms): 251 s on 16 vCPUs (Intel Xeon).", "RPBE relaxation of a bulk metal in the DFT code (1 atoms): 9 s on 8 vCPUs (AMD EPYC).", "RPBE relaxation of a clean slab, 2 runs (64 atoms): 16 to 190 s each on 16 vCPUs (AMD EPYC).", "RPBE single point of a clean slab, with the search for lower states, in the DFT code (64 atoms): 210 s on 16 vCPUs (AMD EPYC).", "RPBE states of a free atom in the DFT code (1 atoms): 10 s on 8 vCPUs (AMD EPYC).", "RPBE points that settle a minimum, and its search for lower states, in the DFT code, 2 runs (65 atoms): 372 to 441 s each on 16 vCPUs (Intel Xeon, Intel Xeon 6975P-C).", "RPBE points that settle a saddle, and its search for lower states, in the DFT code (65 atoms): 433 s on 16 vCPUs (Intel Xeon 6975P-C)."]}